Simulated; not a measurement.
{"formula": "V4IrGaC2", "space_group": "P-6m2", "property": "orbital make-up of the electronic states", "method": {"name": "r²SCAN, with Löwdin's projections of the states", "program": "our DFT code", "known_error": "In our tests on 61 crystals, our DFT code and VASP agreed within 0.05 eV on a centre and 1 point on a share nine times in ten, but another choice of orbitals often changes a share by 10 to 60% of itself, and typically moves a centre by 0.1 eV, or by 0.3 for an early metal's d and 0.7 for a metal's p."}, "notes": ["Our DFT code projects the states on free atoms' orbitals, made orthogonal by Löwdin's method, and our own script averages over energy, so counts and shares are approximate.", "A shell's centre is the mean energy of the middle 80% of its filled states, over all its element's atoms, and its marks are the means around their 10% and 90% points. Its count includes its share of the bonds, so a formally empty shell has one too.", "Energies are from the Fermi level, and states are counted down to −12 eV, or −17 for V 3d, Ga 4s, Ga 4p and C 2p. A shell may have gaps between its marks, so its centre is a mean and needn't be a level. Weight in a distant band can pull a mark far out, and the centre too.", "Densities of states are of both spins, and are converged to about 5%, except beside narrow peaks and in dips. Those at the Fermi level are averaged over about 0.1 eV, so beside a steep edge they take in its tail.", "The rest of the states lies in shells that aren't named, such as most elements' outer s, or in no orbital, as between the atoms. Most metals' empty p shells aren't projected on, so their neighbours' counts and shares take in part of that weight.", "These states are calculated without spin–orbit coupling, which would split Ir 5d."], "values": {"filled_shells": {"V 3d": {"electrons_per_atom": 3.9, "centre_eV": -2.81, "lower_mark_eV": -6.7, "upper_mark_eV": -0.5}, "Ir 5d": {"electrons_per_atom": 7.9, "centre_eV": -3.43, "lower_mark_eV": -5.4, "upper_mark_eV": -1.4}, "Ga 4s": {"electrons_per_atom": 1.1, "centre_eV": -6.7, "lower_mark_eV": -10.0, "upper_mark_eV": -3.0}, "Ga 4p": {"electrons_per_atom": 2.3, "centre_eV": -3.67, "lower_mark_eV": null, "upper_mark_eV": -1.5}, "C 2p": {"electrons_per_atom": 3.3, "centre_eV": -4.76, "lower_mark_eV": -6.4, "upper_mark_eV": -3.3}}, "states_at_the_fermi_level_per_eV_per_atom": 0.51, "mean_states_per_eV_per_atom_in_ranges_from_the_fermi_level": {"−1.5 to 0 eV": 0.54, "−0.3 to 0 eV": 0.46, "0 to 0.3 eV": 0.5, "0 to 1.5 eV": 0.83}, "shares_at_the_fermi_level_percent": {"V 3d": 80, "Ir 5d": 13, "Ga 4p": 3, "C 2p": 1, "the rest": 2}, "states_at_the_fermi_level_per_eV_per_atom_of_its_element": {"V 3d": 0.81, "Ir 5d": 0.54, "Ga 4s": 0.002, "Ga 4p": 0.11, "C 2p": 0.028}}, "structure": {"cell": {"a": 2.871, "c": 12.934}, "sites": [["V", "2g", 0, 0, 0.3361], ["V", "2h", "1/3", "2/3", 0.1628], ["Ir", "1a", 0, 0, 0], ["Ga", "1d", "1/3", "2/3", 0.5], ["C", "2i", "2/3", "1/3", 0.2499]], "relaxed_in": "r²SCAN", "starting_structure": "a calculated one, made by putting other elements into a structure from the Materials Project or the Crystallography Open Database and relaxing it with the learned potential PET-OMat"}, "ground_state": {"method": "r²SCAN", "program": "our DFT code", "energy_above_hull_meV_per_atom": 1, "magnetic_order": "none"}, "notes_on_the_results": {"notes": ["Part of Ga 4p lies far down, among the s bands, which pull its lower mark down to −8.4 eV, so that isn't given as a value.", "Within 1.5 eV of the Fermi level the density of states, per eV and atom and averaged over about 0.1 eV, is highest (1.23) at +1.00 eV. Within 1.5 eV of the Fermi level it is lowest (0.36) at −1.00 eV."]}, "run_times": {"this_property": ["Our DFT code, r²SCAN single point with density of states (8 atoms, 588 k-points, 3,380-point k-mesh for the density of states): 32 s on 4 vCPUs (AMD EPYC)."]}}